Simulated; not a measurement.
{"formula": "La6Ir2In", "space_group": "C2/m", "property": "Bader charges", "method": {"name": "r²SCAN, with Bader's analysis of the density", "program": "our DFT code", "known_error": "In our tests on over 100 crystals, our DFT code's and VASP's mean charges of an element differed by 0.01 e in the median, and by about 0.3 e at most, in perchlorates, where our DFT code's match a calculation with all the electrons."}, "notes": ["A Bader charge is not an oxidation state: in a salt it's usually smaller, and in an alloy it also counts how the atoms share the space.", "Our own script averages the atoms' charges, and gives any maximum of the density on a bond between two like atoms of a non-metal or metalloid to those atoms.", "Electrons between the atoms, as in an electride, count as an atom's unless the density has a maximum there.", "The values leave out spin–orbit coupling."], "values": {"mean_charges_e": {"La": 0.93, "Ir": -1.9, "In": -1.77}, "mean_basin_volumes_Å3": {"La": 27.3, "Ir": 29.7, "In": 46.6}}, "structure": {"cell": {"a": 11.337, "b": 5.033, "c": 9.502, "beta": 96.17}, "sites": [["La", "4i", 0.0913, 0, 0.3602], ["La", "4i", 0.2998, 0, 0.8952], ["La", "4i", 0.39, 0, 0.3279], ["Ir", "4i", 0.2565, 0, 0.6162], ["In", "2a", 0, 0, 0]], "relaxed_in": "r²SCAN", "starting_structure": "a calculated one from the Alexandria database"}, "ground_state": {"method": "r²SCAN", "program": "our DFT code", "energy_above_hull_meV_per_atom": 77, "magnetic_order": "none"}, "run_times": {"this_property": ["Our DFT code, r²SCAN single point with Bader charges (9 atoms, 360 k-points): 30 s on 16 vCPUs (Intel Xeon)."]}}